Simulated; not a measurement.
{"formula": "Li4SeO5", "space_group": "C2/c", "property": "relaxed structure and formation energy", "method": {"name": "r²SCAN", "program": "dft", "known_error": "On oxides and halides in our tests, it missed measured formation enthalpies by 0.07 eV per atom and volumes by 1% on average. Its competing phases and elements may have used one too. Put on one zero, their energies agreed within 0.13 meV per atom in nine of ten, but about one magnetic run in fifty ended in another state."}, "notes": ["A learned potential took the relaxation's first steps, and DFT finished it. No distortion of lower symmetry was looked for, except any that an order of spins or orbitals brings, so the crystal may be unstable against one.", "The hull is built from a list of measured and predicted phases of these elements, in the same method. Most of those were relaxed by a learned potential and then loosely by DFT, which in a few left the potential's cell as it was.", "A label such as Li1 counts that element's sites, in the structure's order.", "The formation energy is relative to bcc Li, trigonal Se and O₂ molecules.", "The gap in r²SCAN is typically 20 to 30% too narrow, by our tests."], "caution": "Some of these results are doubtful; see the notes after them.", "structure": {"cell": {"a": 8.692, "b": 5.725, "c": 7.797, "beta": 98.22}, "sites": [["Li", "8f", 0.1063, 0.1717, 0.4432], ["Li", "8f", 0.1984, 0.3354, 0.1464], ["Se", "4e", 0, 0.6714, 0.25], ["O", "4e", 0, 0.3711, 0.25], ["O", "8f", 0.0889, 0.1785, 0.9265], ["O", "8f", 0.178, 0.3288, 0.6596]], "relaxed_in": "r²SCAN", "before_relaxation": {"source": "a calculated one from the Materials Project", "space_group": "C2/c", "cell": {"a": 8.665, "b": 5.714, "c": 7.783, "beta": 98.24}, "sites": [["Li", "8f", 0.1057, 0.1717, 0.4432], ["Li", "8f", 0.1979, 0.3356, 0.1462], ["Se", "4e", 0, 0.6718, 0.25], ["O", "4e", 0, 0.3701, 0.25], ["O", "8f", 0.0894, 0.1777, 0.9275], ["O", "8f", 0.1788, 0.3286, 0.6596]]}}, "values": {"formation_energy_eV_per_atom": -1.731, "energy_above_hull_meV_per_atom": 0, "cohesive_energy_eV_per_atom": 4.04, "band_gap_eV": 3.47, "gap_is_direct": false, "least_direct_gap_eV": 3.59, "density_g_per_cm3": 3.23, "volume_Å3_per_atom": 9.6, "magnetic_order": "none", "dimensions_of_bonding": 3, "is_polar": false, "nearest_neighbours_Å": {"Se–O": 1.71, "Li–O": 1.93}, "neighbours": {"Li1": "5 O at 1.93 to 2.14 Å [LiO₅ trigonal bipyramid]", "Li2": "5 O at 1.93 to 2.05 Å [distorted LiO₅ trigonal bipyramid]", "Se": "5 O (2 at 1.71, 1 at 1.72 and 2 at 1.79 Å) [SeO₅ trigonal bipyramid]", "O1": "1 Se at 1.72 Å and 4 Li (2 at 2.01 and 2 at 2.02 Å)", "O2": "1 Se at 1.71 Å and 4 Li (2 at 2.01, 1 at 2.05 and 1 at 2.10 Å)", "O3": "1 Se at 1.79 Å and 4 Li (2 at 1.93, 1 at 1.96 and 1 at 2.14 Å)"}, "shortest_distances_of_other_pairs_Å": {"Li–Li": 2.68}, "lowest_mixture_of_other_formulas": [{"formula": "Li6SeO6", "space_group": "R-3", "share_of_atoms": 0.65, "formation_energy_eV_per_atom": -1.785, "structure_is_by_analogy": true}, {"formula": "Li2SeO4", "space_group": "R-3", "share_of_atoms": 0.35, "formation_energy_eV_per_atom": -1.569, "structure_is_from": "the Materials Project"}], "energy_above_that_mixture_meV_per_atom": -22}, "notes_on_the_results": {"notes": ["Through its 5 O, Li1 shares edges with 5 Li and 1 Se, and corners with 5 Li (Li–O–Li 111 to 167°) and 3 Se. Through its 5 O, Li2 shares edges with 4 Li and 2 Se, and corners with 7 Li (Li–O–Li 111 to 168°) and 1 Se. Through its 5 O, Se shares edges with 6 Li, and corners with 8 Li.", "Learned potentials relaxed some other structures of this formula and put them higher, and DFT didn't calculate them, so one may still be lower. The nearest is in space group P-1, and is estimated to lie about 20 meV per atom higher.", "The relaxed crystal is itself among the listed phases, one from the Materials Project, and the Materials Project or the COD lists a sample in its space group.", "No moments survive from a start with parallel spins.", "The band gap is indirect, from a point near k = (0.39, 0, 0.11) to Γ. The least direct gap lies at a point near k = (0.11, 0, −0.03). Here k is in the reciprocal axes of the conventional cell."]}, "run_times": {"relaxation_and_ground_state": ["r²SCAN single point (20 atoms, 48 k-points, spin-polarised): 15 s on 4 vCPUs (AMD EPYC).", "r²SCAN single point (20 atoms, 196 k-points): 8 s on 16 vCPUs (AMD EPYC).", "r²SCAN relaxation (20 atoms, 48 k-points, 6 steps): 7 s on 16 vCPUs (AMD EPYC).", "r²SCAN single point with band energies (20 atoms, 48 k-points, bands at 87 k-points): 7 s on 16 vCPUs (AMD EPYC).", "r²SCAN single point with band energies, 2 runs (20 atoms, 48 k-points): 11 s (bands at 15 k-points) and 14 s (bands at 10 k-points) on 4 vCPUs (AMD EPYC).", "Together these used 8.5 vCPU-minutes."]}}